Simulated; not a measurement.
{"series": "Loss of OtBu from MMe2(OtBu) as a radical, in the gas", "what_changes": "the central atom, M", "about": "These values are gathered from the members' own records, and the series may have further members that aren't given here. A pair of members is compared in the methods that have both. The methods disagree on it if two put it in opposite orders, each by more than any stated margin, and it's otherwise too close to tell if one is within that margin. Signs are counted likewise. A percentage is null where the mean size is within the margin. Agreement between methods doesn't show that they're right.", "quantities": [{"quantity": "the reaction's enthalpy at 298 K, in kJ/mol", "methods_and_checks": ["Single points, in Gaussian bases, on PBE0-D3(BJ) structures, with shared vibrational and spin–orbit terms. CCSD(T) is in a triple-zeta basis, with MP2's correction to quadruple zeta. A member may never have been made. The check that follows covers only the members that are marked as within it. On 36 measured main-group bond enthalpies (nearly all to H, halogens or alkyls, and none of them to Ga or In), ωB97M-V is off by a mean of 10 kJ/mol (3.1%), and passes the marks that were set beforehand."], "members": [{"member": "BMe2(OtBu)", "ωB97M-V": 565.8, "PBE0-D3(BJ)": 538.6, "r²SCAN-D4": 525.8, "ωB97M(2)": 568.0, "CCSD(T)": 568.4}, {"member": "AlMe2(OtBu)", "ωB97M-V": 499.8, "PBE0-D3(BJ)": 466.2, "r²SCAN-D4": 466.0, "ωB97M(2)": 498.2, "CCSD(T)": 501.2}, {"member": "GaMe2(OtBu)", "ωB97M-V": 399.4, "PBE0-D3(BJ)": 382.8, "r²SCAN-D4": 380.4, "ωB97M(2)": 410.3, "CCSD(T)": 415.7}, {"member": "InMe2(OtBu)", "ωB97M-V": 339.0, "PBE0-D3(BJ)": 319.9, "r²SCAN-D4": 316.8, "ωB97M(2)": 346.8, "CCSD(T)": 349.0}, {"member": "PMe2(OtBu)", "ωB97M-V": 360.9, "PBE0-D3(BJ)": 337.5, "r²SCAN-D4": 328.5, "ωB97M(2)": 364.8, "CCSD(T)": 361.1}, {"member": "AsMe2(OtBu)", "ωB97M-V": 301.7, "PBE0-D3(BJ)": 288.9, "r²SCAN-D4": 283.3, "ωB97M(2)": 314.2, "CCSD(T)": 310.2}, {"member": "BiMe2(OtBu)", "ωB97M-V": 254.4, "PBE0-D3(BJ)": 244.9, "r²SCAN-D4": 243.2, "ωB97M(2)": 266.4, "CCSD(T)": 266.1}], "agreement": {"margin": 4.0, "all methods": {"on_each_member's_sign": {"agree": 7, "disagree": 0}, "on_each_pair's_order": {"agree": 21, "disagree": 0}}, "PBE0-D3(BJ) against ωB97M-V": {"on_each_member's_sign": {"agree": 7, "disagree": 0}, "on_each_pair's_order": {"agree": 21, "disagree": 0}, "mean_difference": -20.3, "mean_absolute_difference_as_percent_of_the_mean_size": 5.2, "mean_absolute_difference_in_changes_between_members_as_percent_of_their_mean_size": 7.8}, "r²SCAN-D4 against ωB97M-V": {"on_each_member's_sign": {"agree": 7, "disagree": 0}, "on_each_pair's_order": {"agree": 21, "disagree": 0}, "mean_difference": -25.3, "mean_absolute_difference_as_percent_of_the_mean_size": 6.5, "mean_absolute_difference_in_changes_between_members_as_percent_of_their_mean_size": 9.4}, "ωB97M(2) against ωB97M-V": {"on_each_member's_sign": {"agree": 7, "disagree": 0}, "on_each_pair's_order": {"agree": 21, "disagree": 0}, "mean_difference": 6.81, "mean_absolute_difference_as_percent_of_the_mean_size": 1.9, "mean_absolute_difference_in_changes_between_members_as_percent_of_their_mean_size": 5.0}, "CCSD(T) against ωB97M-V": {"on_each_member's_sign": {"agree": 7, "disagree": 0}, "on_each_pair's_order": {"agree": 21, "disagree": 0}, "mean_difference": 7.24, "mean_absolute_difference_as_percent_of_the_mean_size": 1.9, "mean_absolute_difference_in_changes_between_members_as_percent_of_their_mean_size": 5.5}}}, {"quantity": "the length of the bond that breaks, in Å", "methods_and_checks": ["Relaxed in PBE0-D3(BJ), in the DFT code. On 33 measured gas-phase bond lengths, PBE0-D3(BJ) is off by a mean of 0.009 Å (0.5%), and passes the marks that were set beforehand."], "members": [{"member": "BMe2(OtBu)", "PBE0-D3(BJ)": 1.357}, {"member": "AlMe2(OtBu)", "PBE0-D3(BJ)": 1.693}, {"member": "GaMe2(OtBu)", "PBE0-D3(BJ)": 1.79}, {"member": "InMe2(OtBu)", "PBE0-D3(BJ)": 2.007}, {"member": "PMe2(OtBu)", "PBE0-D3(BJ)": 1.654}, {"member": "AsMe2(OtBu)", "PBE0-D3(BJ)": 1.808}, {"member": "BiMe2(OtBu)", "PBE0-D3(BJ)": 2.089}]}]}